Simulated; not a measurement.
{"formula": "Rh2Pt2Zn", "space_group": "C2/m", "property": "electric field gradients and quadrupole couplings", "method": {"name": "r²SCAN", "program": "dft", "known_error": "These runs use's own PAW data, which differ from the ground state's."}, "notes": ["The gradients are for atoms at rest. Vzz is the tensor's principal value of largest size. A coupling is the size of eQVzz/h, for the isotope's tabulated quadrupole moment Q (Stone, IAEA, INDC(NDS)-0833, 2021).", "Spin–orbit coupling is left out, which can move the gradients at and beside Pt. In our tests it moved some heavy elements' by next to nothing, and Bi's in Bi₂Se₃ by over half.", "We haven't compared a gradient at Pt with measurement, so the known error doesn't cover it."], "caution": "Some of these results are doubtful; see the notes after them.", "values": {"sites": {"Rh": {"Vzz_1e21_V_per_m2": -4.05, "asymmetry": 0.84}, "Pt": {"Vzz_1e21_V_per_m2": 2.12, "asymmetry": 0.34, "Vzz_axis": "along c"}, "Zn": {"Vzz_1e21_V_per_m2": -1.0, "asymmetry": 0.04, "isotope": "67Zn", "quadrupole_coupling_size_MHz": 2.96, "highest_NQR_line_MHz": 0.887}}}, "structure": {"cell": {"a": 8.617, "b": 3.858, "c": 6.071, "beta": 135}, "sites": [["Rh", "4i", 0.1936, 0, 0.8003], ["Pt", "4i", 0.3987, 0, 0.6026], ["Zn", "2a", 0, 0, 0]], "relaxed_in": "r²SCAN", "starting_structure": "a calculated one from the Alexandria database"}, "ground_state": {"method": "r²SCAN", "program": "dft", "energy_above_hull_meV_per_atom": 44, "magnetic_order": "none"}, "notes_on_the_results": {"notes": ["By Löwdin's projections in the DFT code, Pt's d orbitals hold 8.99 electrons, and dxy + dx²−y² − (dxz + dyz)/2 − dz² is −0.04, with z along the axis of Vzz. These counts move charge from anions to cations, so they compare only between sites with like neighbours, and to about 0.03 electron. A positive imbalance makes Vzz more positive, but uneven p orbitals, which aren't counted, often outweigh it.", "The gradient at Pt is what is left of large parts that cancel.", "At Rh and Zn, a coarser mesh of k-points may change the gradient by up to a quarter, or by 0.04 × 10²¹ V/m² where it is small.", "Where the asymmetry is near 1, Vzz's sign and axis say little."]}, "run_times": {"this_property": ["r²SCAN single point with electric field gradients (5 atoms, 5,625 k-points): 3.8 min on 4 vCPUs (Intel Xeon).", "r²SCAN single point with electric field gradients on a coarser k-mesh as a check (5 atoms, 2,592 k-points): 62 s on 4 vCPUs (Intel Xeon).", "r²SCAN single point (5 atoms, 1,215 k-points): 24 s on 4 vCPUs (AMD EPYC).", "Together these used 21 vCPU-minutes."]}}